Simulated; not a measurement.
{"property": "core-level binding energies and their shifts (XPS)", "surface": "bare NiSi(010), in the setting Pnma, whose b is the shortest axis", "species": "AlMe3 (trimethylaluminium), after a reaction on the surface. It is split into C2H6Al (bonded to the surface's Ni and Si) and CH3 (bonded to the surface's Si). Within the adsorbate 1 Al–C and 1 C–H bonds opened and 1 Al–H bond formed.", "structure_from": "r²SCAN+rVV10 in our DFT code relaxed it, after a search with a learned potential. That search was for the whole adsorbate and met this product on the way, so other products may lie lower, and the barrier to it wasn't calculated. In that functional it lies at -2.96 eV from the clean slab and the free adsorbate.", "series": ["Core levels of the products of the adsorption of the methylaluminium chlorides on bare NiSi(010), in the setting Pnma, whose b is the shortest axis, changing the number of Cl", "Core levels of the products of the adsorption of compounds of Al on bare NiSi(010), in the setting Pnma, whose b is the shortest axis, changing the ligands", "Core levels of the products of the adsorption of the compounds MMe3 on bare NiSi(010), in the setting Pnma, whose b is the shortest axis, changing the central atom M", "Core levels of the products of the adsorption of AlMe3 on bare silicides and aluminides, changing the compound"], "slab": "The slab was cut from the bulk crystal, with 5 atomic layers. The lowest 2 are held at the bulk's places. Here its cell has 40 Ni, 40 Si, Al, 3 C and 9 H in all, on 1.13 nm², which makes 0.89 of the added species per nm². This five-layer slab takes a (1×2) distortion of up to 0.5 Å, which is calculated and not a measured one, and an adsorbate can change it. The clean face is metastable, as a rearranged form of a slab of 80 atoms lies about 0.1 eV lower in r²SCAN+rVV10.", "definition": "A binding energy is the energy that takes one electron out of that atom's core shell, with the other electrons relaxed and the nuclei held, as in the main line of an X-ray photoelectron spectrum (XPS). It counts from the Fermi level. For a shift from a gas, the clean face's work function is added. A shift is this line less the other, so that a positive one is a higher binding energy. Its initial-state part is the change in the depth of the shell's Kohn–Sham level without a hole, and its final-state part is the rest, which is negative where the hole is better screened. Satellites, multiplets and vibrations are left out.", "method": "Plane-wave PAW DFT in VASP 6.6.1, in r²SCAN, RPBE and PBEsol, all on that one structure, with a cutoff of 450 eV, real-space projectors, Gaussian smearing of 0.15 eV, a shifted 3×3 mesh, and the Coulomb kernel cut off across the vacuum. The PAW files are Ni, Si_GW, Al_GW, C and H. Each energy is the difference of two self-consistent total energies, with and without the hole (ΔSCF). The hole is spherical and has no spin, and the rest of the core is frozen. The runs have no spin. The electron goes to the Fermi level. Our own classical correction, for a charge and its mirror image with the calculated dipole, takes out the repulsion of the hole's periodic images. Charges are Bader's, from critic2, and count the hole's own. They're only a rough guide to a shift, since a hole makes its atom's basin swell, and the border between two atoms of one element moves easily. So a species' gain of Bader electrons overstates what the hole draws from the slab, most of all where its atom is bonded to the surface. A bond here is a distance within about 0.4 Å of the sum of two covalent radii. For H that is 0.3 Å, so a line's fragment may be named without an H that bridges to the surface.", "scale": "The calculation gives only differences, so each functional is made to match one measured line of each element, which no shift depends on: Al 2p3/2 at 72.7 eV from the Fermi level in aluminium (as given by Preobrajenski et al., 2021); C 1s at 290.84 eV in CH4 gas (as given by Wang and Chong, 2025); Ni 2p3/2 at 852.8 eV from the Fermi level in NiAl (as given by Hsu et al., 1988); Si 2p3/2 at 107.1 eV in SiH4 gas (our estimate from the 107.3 eV that Ozaki et al., 2016 give for Si 2p, which we take for the doublet's centre).", "known_errors": "Our lab check was on faces of metals, clean and with atoms or small molecules. r²SCAN missed 19 measured shifts of the substrate's own top atoms by 0.07 eV on average, or 20% of their mean size (RPBE by 0.06 eV and PBEsol by 0.06 eV), and by 0.1 at most, and had the right sign in 15 of the 15 of 0.2 eV or more. It missed 34 binding energies by 0.20 eV on average, or 0.05% (RPBE by 0.26 eV and PBEsol by 0.27 eV), and by 0.7 at most. In a change of those from one species or surface to another it missed by 0.29 eV, or 23% of the changes' mean size. That met our own marks. It had no case like this one, with such a species on this sort of substrate, so these values' errors may be larger. The scale of Al and Ni is set in a metallic crystal, and carries over to other materials less well. On such scales r²SCAN's binding energies of gases were off from measurements by -0.1 to +0.1 eV for Sn, -1.2 to -0.3 eV for Ti, -1.1 to -0.3 eV for Cr, +0.3 to +0.4 eV for Fe and +0.2 to +0.9 eV for Co (at most 0.3%), and no other element was tested. A distance between such a line and another element's has that error too, and shifts between like compounds should be surer. On the molecules by which we chose the PAW files, r²SCAN's shifts differed on average from those of all-electron PySCF, whose whole core relaxes, by 0.15 eV for Al (6%; 6 molecules; 0.09 eV in the final-state part alone), 0.05 eV for C (1%; 10 molecules; 0.03 eV in the final-state part alone), 0.08 eV for Ni (8%; 3 molecules; 0.23 eV in the final-state part alone) and 0.18 eV for Si (7%; 6 molecules; 0.11 eV in the final-state part alone). In tests on Al, Cu or Ru, a line moved by 0.02 eV on average and 0.07 at most with the holes twice as far apart, at the same coverage (6 holes, in PBEsol); by 0.01 eV on average and 0.02 at most with a finer k-mesh (6 holes, in PBEsol); by 0.04 eV on average and 0.14 at most with a cutoff of 600 eV and exact projectors (6 holes, in r²SCAN). At the top of a tall species the holes' distance moved one by 0.11 eV. No thicker slab of a metal was tested. No shift of a surface species from a free molecule was checked against measurements, and such a one also has the error of the face's vacuum level. The lines are for this coverage, and include the field of the species in the other cells. In three PBEsol tests outside metals, a quarter of the coverage moved a line by 0.14 to 0.37 eV, or 14 to 27% of the species' change to the vacuum level. A line also depends on its structure: bonds 0.02 Å shorter moved one molecule's Hf 4f by 0.22 eV.", "substrate": {"about": "Its own lines are of a hole in a supercell of 96 atoms of the bulk crystal, at the slab's calculated lattice. The scales' crystals have lattices of their own, so even a pure metal's line can differ a little from the one that sets its scale.", "binding_energy_eV": {"Ni 2p3/2": {"r²SCAN": 853.74, "RPBE": 853.68, "PBEsol": 853.66}, "Si 2p3/2": {"r²SCAN": 99.57, "RPBE": 99.68, "PBEsol": 99.77}}, "clean_face's_work_function_eV": {"r²SCAN": 4.72, "RPBE": 4.54, "PBEsol": 4.73}, "work_function_with_the_species_in_r²SCAN_eV": 4.56}, "lines": [{"line": "Al 2p3/2", "atom": "Al1", "which_is": "Al in C2H6Al, bonded to H and 2 C, and to 2 Ni of the surface", "atoms_like_it_with_itself": 1, "bond_lengths_ang": {"H": [1.79], "C": [1.95, 2.0], "surface Ni": [2.48, 2.55]}, "height_over_the_clean_face's_outermost_heavy_atom_ang": 2.1, "binding_energy_eV": {"r²SCAN": 72.35, "RPBE": 72.39, "PBEsol": 72.36}, "shifts": [{"from": "free AlMe3's Al bonded to 3 C", "eV": {"r²SCAN": -2.28, "RPBE": -2.36, "PBEsol": -2.22}, "initial-state_part_in_r²SCAN_eV": 0.7, "final-state_part_in_r²SCAN_eV": -2.98}], "in_r²SCAN": {"bader_charge_without_and_with_the_hole_e": [2.18, 1.65], "species'_gain_of_bader_electrons_with_the_hole": 1.12, "correction_for_the_hole's_images_already_included_eV": -0.02}}, {"line": "C 1s", "atom": "C2", "which_is": "C in C2H6Al, bonded to 2 H and Al, and to Si of the surface", "atoms_like_it_with_itself": 1, "bond_lengths_ang": {"H": [1.09, 1.09], "Al": [2.0], "surface Si": [1.87]}, "height_over_the_clean_face's_outermost_heavy_atom_ang": 1.9, "binding_energy_eV": {"r²SCAN": 282.37, "RPBE": 282.47, "PBEsol": 282.58}, "shifts": [{"from": "free AlMe3's C bonded to 3 H and Al", "eV": {"r²SCAN": -2.36, "RPBE": -2.44, "PBEsol": -2.24}, "initial-state_part_in_r²SCAN_eV": 0.67, "final-state_part_in_r²SCAN_eV": -3.03}], "in_r²SCAN": {"bader_charge_without_and_with_the_hole_e": [-1.4, -1.71], "species'_gain_of_bader_electrons_with_the_hole": 0.53, "correction_for_the_hole's_images_already_included_eV": -0.02}}, {"line": "C 1s", "atom": "C3", "which_is": "C in CH3, bonded to 3 H, and to Si of the surface", "atoms_like_it_with_itself": 1, "bond_lengths_ang": {"H": [1.09, 1.09, 1.09], "surface Si": [1.89]}, "height_over_the_clean_face's_outermost_heavy_atom_ang": 2.0, "binding_energy_eV": {"r²SCAN": 283.53, "RPBE": 283.59, "PBEsol": 283.61}, "shifts": [{"from": "free AlMe3's C bonded to 3 H and Al", "eV": {"r²SCAN": -1.2, "RPBE": -1.31, "PBEsol": -1.21}, "initial-state_part_in_r²SCAN_eV": 1.22, "final-state_part_in_r²SCAN_eV": -2.42}], "in_r²SCAN": {"bader_charge_without_and_with_the_hole_e": [-0.73, -1.41], "species'_gain_of_bader_electrons_with_the_hole": 0.46, "correction_for_the_hole's_images_already_included_eV": -0.03}}, {"line": "C 1s", "atom": "C4", "which_is": "C in C2H6Al, bonded to 3 H and Al", "atoms_like_it_with_itself": 1, "bond_lengths_ang": {"H": [1.09, 1.09, 1.09], "Al": [1.95]}, "height_over_the_clean_face's_outermost_heavy_atom_ang": 3.6, "binding_energy_eV": {"r²SCAN": 283.25, "RPBE": 283.36, "PBEsol": 283.37}, "shifts": [{"from": "free AlMe3's C bonded to 3 H and Al", "eV": {"r²SCAN": -1.48, "RPBE": -1.55, "PBEsol": -1.45}, "initial-state_part_in_r²SCAN_eV": 0.41, "final-state_part_in_r²SCAN_eV": -1.89}], "in_r²SCAN": {"bader_charge_without_and_with_the_hole_e": [-0.74, -1.35], "species'_gain_of_bader_electrons_with_the_hole": 0.49, "correction_for_the_hole's_images_already_included_eV": -0.18}}, {"line": "Ni 2p3/2", "atom": "Ni5", "which_is": "surface Ni bonded to H and 4 Si, and to Al of the species", "atoms_like_it_with_itself": 1, "bond_lengths_ang": {"H": [1.59], "Si": [2.23, 2.32, 2.34, 2.35], "species Al": [2.48]}, "height_over_the_clean_face's_outermost_heavy_atom_ang": 0.2, "binding_energy_eV": {"r²SCAN": 853.34, "RPBE": 853.29, "PBEsol": 853.28}, "shifts": [{"from": "the substrate's own line", "eV": {"r²SCAN": -0.39, "RPBE": -0.39, "PBEsol": -0.39}, "initial-state_part_in_r²SCAN_eV": -0.44, "final-state_part_in_r²SCAN_eV": 0.05}], "in_r²SCAN": {"bader_charge_without_and_with_the_hole_e": [-0.55, -0.15], "correction_for_the_hole's_images_already_included_eV": 0.0}}, {"line": "Si 2p3/2", "atom": "Si6", "which_is": "surface Si bonded to 4 Ni and Si, and to C of the species", "atoms_like_it_with_itself": 2, "bond_lengths_ang": {"Ni": [2.28, 2.39, 2.44, 2.49], "Si": [2.49], "species C": [1.89]}, "height_over_the_clean_face's_outermost_heavy_atom_ang": 0.2, "binding_energy_eV": {"r²SCAN": 99.24, "RPBE": 99.33, "PBEsol": 99.45}, "shifts": [{"from": "the substrate's own line", "eV": {"r²SCAN": -0.32, "RPBE": -0.34, "PBEsol": -0.32}, "initial-state_part_in_r²SCAN_eV": -0.43, "final-state_part_in_r²SCAN_eV": 0.11}], "in_r²SCAN": {"bader_charge_without_and_with_the_hole_e": [0.96, 0.03], "range_of_the_like_atoms'_initial-state_shifts_from_this_one_eV": [0.0, 0.13], "correction_for_the_hole's_images_already_included_eV": 0.0}}, {"line": "Ni 2p3/2", "atom": "Ni7", "which_is": "surface Ni bonded to 5 Si, and to Al of the species", "atoms_like_it_with_itself": 1, "bond_lengths_ang": {"Si": [2.26, 2.3, 2.36, 2.51, 2.52], "species Al": [2.55]}, "height_over_the_clean_face's_outermost_heavy_atom_ang": -0.1, "binding_energy_eV": {"r²SCAN": 853.15, "RPBE": 853.11, "PBEsol": 853.1}, "shifts": [{"from": "the substrate's own line", "eV": {"r²SCAN": -0.59, "RPBE": -0.57, "PBEsol": -0.57}, "initial-state_part_in_r²SCAN_eV": -0.65, "final-state_part_in_r²SCAN_eV": 0.06}], "in_r²SCAN": {"bader_charge_without_and_with_the_hole_e": [-0.59, -0.19], "correction_for_the_hole's_images_already_included_eV": 0.0}}], "agreement_of_the_functionals": {"shifts_whose_sign_they_agree_on": 7, "shifts_whose_sign_they_disagree_on": 0, "their_mean_span": "0.09 eV, or 7% of the shifts' mean size"}, "clean_face's_top_atoms'_binding_energies_in_r²SCAN_eV": ["Si bonded to 4 Ni and Si, 0.0 Å deep: 98.99", "Ni bonded to 4 Si, 0.0 Å deep: 852.90", "Si bonded to 5 Ni, 0.0 Å deep: 99.49", "Ni bonded to 5 Si, 0.1 Å deep: 852.82", "Ni bonded to 6 Si, 1.4 Å deep: 853.49", "Si bonded to 6 Ni and Si, 1.7 Å deep: 99.35", "Ni bonded to 6 Si, 2.0 Å deep: 853.55"], "structure": {"about": "In Å, with z along the outward normal. The atoms with lines are numbered, and the rest of the species and the slab's nearest atoms follow.", "cell_ang": [[10.179, 0.0, 0.0], [0.0, 11.095, 0.0], [0.0, 0.0, 22.0]], "atoms": ["Al1 0.00 0.00 0.00", "C2 0.68 -1.87 -0.18", "C3 -2.25 -3.82 -0.14", "C4 0.21 1.29 1.45", "Ni5 -1.53 -0.09 -1.95", "Si6 -2.45 -4.31 -1.94", "Ni7 0.98 0.62 -2.27", "H -3.06 -4.28 0.43", "H -2.29 -2.74 -0.01", "H -1.30 -4.20 0.27", "H 1.26 1.57 1.57", "H -0.14 0.88 2.40", "H -0.35 2.20 1.24", "H -1.72 -0.31 -0.39", "H 1.76 -2.00 -0.09", "H 0.17 -2.63 0.42", "Si 0.14 -1.73 -1.96", "Si -0.65 0.75 -3.82", "Ni -4.13 -5.84 -2.17", "Si 2.80 2.03 -2.20", "Si -2.96 -1.03 -3.51", "Si -2.32 2.10 -2.22", "Si 1.94 -1.11 -3.54", "Ni -3.98 -3.28 -3.47", "Ni -1.44 -2.71 -3.48", "Si -0.61 -4.91 -3.52", "Ni -1.57 -6.62 -2.25", "Ni 1.08 2.22 -4.19", "Si 0.26 3.04 -2.20", "Ni 3.48 -0.21 -2.17", "Ni -4.08 0.57 -2.25", "Ni 0.98 -0.02 -5.35", "Si -3.13 -6.78 -3.86", "Si -7.53 -4.41 -2.18", "Si -2.39 -3.80 -5.31", "Ni -1.54 -0.69 -5.40", "Si -5.59 -4.91 -3.57"]}, "run_times": ["the ground state of a slab in VASP, in PBEsol and then RPBE and then r²SCAN (93 atoms): 1,632 s on 16 vCPUs (AMD EPYC).", "a core hole of a slab in VASP, in PBEsol and then RPBE and then r²SCAN, 7 runs (93 atoms): 1,051 to 2,606 s each on 16 vCPUs (AMD EPYC, Intel Xeon)."]}